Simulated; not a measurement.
{"formula": "Sc3AlSe6", "space_group": "Cmc2_1", "property": "effective masses", "method": {"name": "r²SCAN without spin–orbit coupling or phonons, as the bare bands' conductivity masses, averaged over each edge's carriers at 300 K", "program": "The DFT code and BoltzTraP2 26.3.1", "known_error": "In our tests against HSE06 with spin–orbit coupling, r²SCAN's mean masses were 8% off for the electrons of 12 semiconductors and 13% off for the holes of nine, which were mostly too light."}, "notes": ["A carrier's mass is the harmonic mean over directions.", "The distance to the next band is the least at one k-point, among the states within 0.1 eV of the edge.", "Coordinates of k are in the reciprocal axes of the conventional cell.", "The remaining notes are on the crystal's structure and ground state.", "The gap in r²SCAN is typically 20 to 30% too narrow, by our tests."], "structure": {"cell": {"a": 10.691, "b": 13.354, "c": 6.459}, "sites": [["Sc", "4a", 0, 0.0942, 0], ["Sc", "8b", 0.1837, 0.403, 0.1033], ["Al", "4a", 0, 0.2943, 0.6365], ["Se", "4a", 0, 0.2832, 0.2701], ["Se", "4a", 0, 0.4588, 0.7879], ["Se", "8b", 0.1639, 0.0361, 0.2998], ["Se", "8b", 0.1698, 0.225, 0.8243]], "relaxed_in": "r²SCAN", "starting_structure": "a calculated one from the Alexandria database"}, "values": {"electron_mass_mₑ": 1.0, "electron_masses_by_direction_mₑ": {"along a": 0.49, "along b": 2.0, "along c": 3.0}, "electron_density_of_states_mass_mₑ": 1.9, "effective_density_of_conduction_states_at_300_K_per_cm3": 6.8e+19, "conduction_bottom_at": "zone-boundary point k = (0, 1, 0)", "distance_to_the_next_conduction_band_eV": 0.0, "hole_mass_mₑ": 0.67, "hole_masses_by_direction_mₑ": {"along a": 0.28, "along c": 1.5, "along b": 4.0}, "hole_density_of_states_mass_mₑ": 1.1, "effective_density_of_valence_states_at_300_K_per_cm3": 3.1e+19, "valence_top_at": "zone-boundary point k = (0, 1, 0)", "distance_to_the_next_valence_band_eV": 0.18}, "ground_state": {"method": "r²SCAN", "program": "dft", "energy_above_hull_meV_per_atom": 105, "magnetic_order": "none"}, "run_times": {"this_property": ["r²SCAN single point with band energies, 6 runs (20 atoms, 24 k-points): from 18 s (bands at 27 k-points) to 3.2 min (bands at 320 k-points) on 16 vCPUs, summing to 7.8 min.", "BoltzTraP2, band interpolation and Boltzmann transport (20 atoms, 8 bands, 670 irreducible k-points): 14 s on 4 vCPUs (AMD EPYC).", "Together these used 2.1 vCPU-hours."]}}